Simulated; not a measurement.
{"formula": "Fe2RhSn", "space_group": "F-43m", "property": "magnetocrystalline anisotropy and orbital moments", "method": {"name": "r²SCAN with spin–orbit coupling, by second variation with a local stand-in for r²SCAN's exchange–correlation kernel in the spins' response", "program": "dft", "known_error": "We haven't tested its orbital moments against measurements."}, "notes": ["Orbital moments are means over a site's atoms, within atomic spheres, in second variation, and positive where parallel to the atom's spin.", "The finest k-mesh has 729 points, with 45 empty bands and a smearing of 0.1 eV.", "An element's sites are numbered as they come in the structure.", "The remaining notes are on the crystal's structure and ground state.", "r²SCAN puts the magnetic metals Cr, Fe and Co too low in energy beside many of their compounds, so one that has been made can seem unstable, most of all where that element is among its competing phases.", "r²SCAN can give a metal moments that are too large, or that the real one lacks, and can choose the wrong order."], "values": {"anisotropy_constant_MJ_per_m3": null, "spin_magnetisation_T": 1.16, "orbital_moments_μB": {"spins along a": {"Fe1": 0.041, "Fe2": 0.048, "Rh": 0.017}}}, "structure": {"cell": {"a": 6.125}, "sites": [["Fe", "4a", 0, 0, 0], ["Fe", "4c", 0.25, 0.25, 0.25], ["Rh", "4b", 0.5, 0.5, 0.5], ["Sn", "4d", 0.75, 0.75, 0.75]], "relaxed_in": "r²SCAN", "starting_structure": "a calculated one from the Open Quantum Materials Database"}, "ground_state": {"method": "r²SCAN", "program": "dft", "energy_above_hull_meV_per_atom": 109, "magnetic_order": "ferromagnetic"}, "notes_on_the_results": {"notes": ["Spin–orbit coupling is added to the collinear state by second variation. In r²SCAN the spin moments within atomic spheres are Fe1 2.49, Fe2 3.11, Rh 0.40, Sn −0.05 μB.", "The crystal and its order are cubic, so to second order in the coupling no direction is favoured. The fourth-order constant that is left isn't calculated. In a metal it is usually some hundredths of a MJ/m³, but can be much more where an atom has a large orbital moment."]}, "run_times": {"this_property": ["r²SCAN single point with force-theorem magnetic anisotropy (4 atoms, 9×9×9 k-mesh, spin-polarised): 19 s on 4 vCPUs (AMD EPYC)."]}}